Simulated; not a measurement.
{"formula": "Ba2SrSn2O7", "space_group": "I4/mmm", "property": "dielectric response", "method": {"name": "r²SCAN perturbation theory, at 0 K", "program": "dft", "known_error": "In our tests against measurements, in r²SCAN, electronic permittivities of main-group and closed-shell compounds were typically 4% too high (65 crystals), and static ones from 20 to 40 were 16% off (20, mostly measured at room temperature)."}, "notes": ["The indices and the reflectance, at normal incidence, hold well below the gap and above the vibrations, and the polarisability is by Clausius and Mossotti's relation. A single permittivity is a mean over directions, and the single index and the reflectance follow from the mean electronic permittivity. The principal indices are listed lowest first, and the birefringence is their spread.", "Tensors have x along a and y in the plane of a and b, and a Born tensor is that of the atom at its site's listed position, with a row for each direction of the field. An element's sites are numbered in the structure's order.", "The listed frequencies are harmonic, at Γ and transverse, with each degenerate set given once. Stability away from Γ wasn't calculated.", "The values leave out spin–orbit coupling.", "The remaining notes are on the crystal's structure and ground state.", "The gap in r²SCAN is typically 20 to 30% too narrow, by our tests."], "structure": {"cell": {"a": 4.114, "c": 21.417}, "sites": [["Ba", "4e", 0, 0, 0.1844], ["Sr", "2a", 0, 0, 0], ["Sn", "4e", 0, 0, 0.4052], ["O", "2b", 0, 0, 0.5], ["O", "4e", 0, 0, 0.3087], ["O", "8g", 0, 0.5, 0.0921]], "relaxed_in": "r²SCAN", "starting_structure": "a calculated one, made by putting other elements into a structure from the Materials Project or the Crystallography Open Database and relaxing it with the learned potential PET-OMat"}, "values": {"static_permittivity": 24.1, "electronic_permittivity": 3.96, "ionic_permittivity": 20.1, "refractive_index": 1.99, "principal_refractive_indices": [1.986, 1.986, 1.996], "birefringence": 0.01, "reflectance_below_the_gap": 0.11, "electronic_polarisability_Å3_per_formula_unit": 21.5, "static_permittivity_tensor": [[28.2, 0, 0], [0, 28.2, 0], [0, 0, 15.9]], "electronic_permittivity_tensor": [[3.95, 0, 0], [0, 3.95, 0], [0, 0, 3.98]], "born_charges_e": [{"site": "Ba", "mean": 2.66, "tensor": [[2.59, 0, 0], [0, 2.59, 0], [0, 0, 2.81]]}, {"site": "Sr", "mean": 2.59, "tensor": [[2.57, 0, 0], [0, 2.57, 0], [0, 0, 2.63]]}, {"site": "Sn", "mean": 4.22, "tensor": [[4.34, 0, 0], [0, 4.34, 0], [0, 0, 3.97]]}, {"site": "O1", "mean": -2.28, "tensor": [[-1.75, 0, 0], [0, -1.75, 0], [0, 0, -3.33]]}, {"site": "O2", "mean": -2.36, "tensor": [[-2.14, 0, 0], [0, -2.14, 0], [0, 0, -2.79]]}, {"site": "O3", "mean": -2.34, "tensor": [[-3.27, 0, 0], [0, -1.94, 0], [0, 0, -1.82]]}], "infrared_active_frequencies_cm-1": [66, 112, 132, 152, 203, 229, 249, 303, 525, 647, 746], "permittivity_that_each_adds": [5.42, 5.84, 2.33, 0.03, 0.17, 0.22, 4.05, 1.27, 0.25, 0.45, 0.07], "other_optical_frequencies_cm-1": [70, 128, 132, 201, 231, 235, 248, 250, 404, 545, 647], "highest_polar_longitudinal_frequency_cm-1": 778}, "ground_state": {"method": "r²SCAN", "program": "dft", "energy_above_hull_meV_per_atom": 15, "magnetic_order": "none"}, "notes_on_the_results": {"notes": ["Of the 20.1 that the ions add to the mean permittivity, 5.84 comes from the vibration at 112 cm⁻¹ (kinetic energy 48% Ba, 27% Sn and 23% O), 5.42 from that at 66 cm⁻¹ (81% Sr and 13% Ba) and 4.05 from that at 249 cm⁻¹ (69% O and 30% Sn). The polar vibrations' mean frequency, weighted by what each adds and taken over inverse squares, is 102 cm⁻¹.", "The lowest optical vibration's kinetic energy is 81% Sr and 13% Ba, and the highest one's 97% O.", "The structure's symmetry forbids piezoelectricity."]}, "run_times": {"this_property": ["r²SCAN DFPT Γ-point phonons, permittivity and Born charges with their ground state (12 atoms, 64 k-points, further k-points of its own for the field's response): 25 s on 16 vCPUs (AMD EPYC)."]}}